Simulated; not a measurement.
{"material": "amorphous SiO₂/largely crystalline HfO₂ with an oxide layer of Ti", "family": "dipole layers between amorphous silica and largely crystalline hafnia", "design": {"dopant": "Ti", "codopant": null, "share": 50}, "added_cations_1e14_per_cm2": {"Ti": 7.26}, "method": "Learned potentials made this structure. NEP89 quenched the two films, and PET-MAD relaxed them, and then, with every mass set to 25 u, melted the middle of the stack at 5000 K, held it at 3200 K for 4.5 ps, cooled it to 1400 K in 9 ps and then to 100 K, and relaxed it. r²SCAN at 500 eV (PAW, Γ point, dipole correction) then relaxed it for up to 12 steps, towards 0.12 eV/Å. Atoms tagged 0 stayed where the potentials put them, and those tagged 2 moved as one body. The undoped stacks' and crystalline oxides' values were calculated beforehand in the DFT code, with the same PAW files. A threshold shift is the vacuum step of a blank, which is the same stack with a layer of HfO₂, less this stack's.", "check_against_measurements": "This method missed its check: for six elements, differences between mean shifts were 0.32 V off, where 0.25 was allowed and predicting no change gives 0.44. That supports a large change's direction, and not its size. The other quantities are unchecked. Measured with Ti alone, in other stacks: about +0.25 V for 1 nm of its oxide (Maeng et al., Applied Physics Letters 96, 082905, 2010).", "limits": "There is no silicon channel, gate metal or fixed charge, and the layer was put at the interface by hand. The potentials have no explicit long-range electrostatics. PET-MAD's energies favour large dipoles more than r²SCAN's do, so it probably exaggerates differences between layers. The slab's free faces can set its gap. The melt's height is fixed by an assumed volume for each oxide, which the added thickness mostly repeats.", "note": "This is one small glass. Its step scatters from glass to glass by 0.6 to 1.2 V, depending on the layer, so only the mean of many is a prediction. A state's shares are as the DFT code divides it among the atoms, and another division would give other shares.", "zero_of_the_shifts": "The blank only adds HfO₂ to HfO₂, which should shift nothing, yet its vacuum step lies 0.26 ± 0.05 V from that of the stack with no layer, for an unknown cause. So the zero of these shifts is unsure by about that much, and those from the blank were mostly more negative than the measured ones. This layer's mean shift is negative from the blank and positive from the stack with no layer, so the calculation doesn't show which way it moves a threshold.", "threshold_shift_of_all_cells_V": {"mean": -0.029, "standard_error": 0.062, "cells": 127, "mean_from_the_stack_with_no_layer": 0.234}, "r2SCAN": {"vacuum_step_hafnia_less_silica_eV": -0.94, "slab_gap_eV": 2.882, "highest_filled_state_shares": {"O": 0.95, "Si": 0.0, "Hf": 0.05, "Ti": 0.0}, "lowest_empty_state_shares": {"O": 0.2, "Si": 0.0, "Hf": 0.02, "Ti": 0.78}, "threshold_shift_V": -0.668, "largest_force_left_eV_per_angstrom": 0.102, "dopants": {"Ti": {"effective_coordination_number": 4.44, "oxygen_bond_angstrom": 1.873, "share_of_its_oxygens_on_Si": 0.27, "share_of_its_oxygens_on_Hf": 0.67}}, "Si_O_Si_bridges": 42, "oxygens_on_one_Si": 12, "O_O_bonds": 0}, "structure_from_the_learned_potentials": {"cell_angstrom": [10.5, 10.5, 29.0], "elements": "O O O Si O Si O Si O O O Si Si O Si O Si O O Si O O O Si Si O O O Si Si O Si O Si O Si O Si O Si O O Si O Si O O O O Si O O O O O O O O O O Si O Si O Si O O O O O Si O Hf Hf O Hf O O O O O O Hf O Hf Hf O Hf O Hf O O O O O Hf Hf Hf O O Hf O Hf O O O O Hf Hf O O O Hf O O O Hf O O Hf O O O Hf O O O O O O Hf O Hf O O O Hf O O Hf O O Hf O Ti O O O O O O O O Ti Ti O Ti O Ti Ti O O O O O O Ti Ti", "tags": "111010011010001111101001000000111001010101100100101101010011110010001110222112122122121111221112111212121121212122121122212221212111212212121221111111111111111111111111", "positions_angstrom": [[3.068, 5.583, 10.046], [2.24, 10.06, 10.26], [4.62, 0.183, 9.868], [3.048, 6.274, 8.549], [5.663, 6.266, 10.225], [3.704, 4.766, 6.084], [3.866, 1.414, 7.594], [3.587, 10.396, 11.076], [0.177, 4.15, 16.112], [5.513, 8.206, 5.469], [7.628, 4.563, 12.499], [8.765, 9.824, 6.402], [5.03, 0.634, 8.411], [2.208, 0.648, 5.645], [0.294, 7.142, 13.638], [3.823, 9.146, 12.083], [5.666, 7.406, 9.082], [6.514, 10.272, 11.87], [8.896, 1.738, 9.745], [8.962, 6.721, 6.593], [1.673, 6.321, 13.589], [8.94, 5.704, 7.872], [10.147, 10.12, 5.557], [4.718, 8.569, 13.332], [7.987, 1.631, 8.388], [7.657, 6.452, 5.622], [0.04, 3.918, 9.03], [5.44, 9.821, 7.519], [5.764, 9.775, 5.912], [8.961, 4.293, 8.669], [1.975, 9.432, 18.069], [6.819, 8.767, 11.459], [0.903, 1.404, 9.116], [3.611, 1.467, 5.994], [2.461, 5.691, 5.481], [2.934, 5.326, 13.47], [8.666, 0.412, 7.591], [10.466, 1.572, 12.666], [1.766, 6.825, 7.728], [1.011, 10.284, 9.229], [6.324, 6.992, 7.666], [7.909, 4.324, 9.943], [4.46, 5.431, 10.919], [6.371, 1.542, 8.461], [6.106, 6.777, 6.061], [9.636, 0.199, 12.365], [8.414, 3.063, 7.739], [5.112, 5.533, 5.658], [0.25, 8.217, 12.41], [1.471, 6.856, 6.118], [6.41, 8.589, 9.88], [10.309, 9.544, 10.051], [4.819, 0.511, 5.317], [5.366, 9.841, 14.225], [8.879, 8.308, 6.998], [5.304, 4.045, 11.034], [3.632, 4.993, 7.704], [3.628, 3.132, 5.671], [0.186, 8.046, 15.008], [0.121, 2.576, 11.397], [9.804, 9.255, 11.579], [8.399, 8.475, 11.537], [1.202, 9.896, 6.064], [1.726, 8.403, 5.584], [6.942, 3.841, 11.191], [1.096, 9.805, 7.668], [4.09, 7.516, 8.747], [7.354, 10.024, 5.585], [6.921, 2.3, 11.606], [4.029, 5.88, 12.41], [10.39, 2.433, 9.81], [10.402, 6.494, 5.851], [4.177, 9.436, 23.249], [9.434, 9.432, 23.261], [5.324, 0.683, 23.683], [5.926, 7.578, 18.358], [1.765, 4.0, 19.88], [0.397, 2.431, 21.864], [4.784, 5.934, 17.715], [5.649, 5.935, 21.864], [5.32, 4.186, 23.678], [0.909, 2.337, 17.805], [4.173, 5.933, 23.248], [8.18, 2.432, 21.678], [5.609, 1.117, 18.523], [1.515, 0.683, 22.146], [7.159, 4.225, 20.04], [0.761, 7.726, 18.425], [4.855, 2.958, 19.285], [8.671, 5.863, 19.592], [0.4, 9.433, 21.866], [8.175, 5.935, 21.677], [4.441, 2.19, 14.335], [10.198, 6.038, 18.187], [6.964, 9.349, 18.018], [1.51, 7.682, 22.142], [5.936, 4.332, 18.26], [2.889, 2.412, 19.369], [7.036, 7.723, 20.065], [2.884, 0.688, 23.622], [0.591, 0.425, 18.14], [0.077, 7.678, 23.676], [3.688, 6.702, 16.156], [5.319, 7.684, 23.68], [7.864, 4.16, 15.292], [6.997, 0.7, 20.016], [8.138, 0.684, 23.64], [5.884, 1.276, 12.928], [4.174, 2.433, 23.251], [7.179, 2.562, 18.104], [2.922, 5.93, 21.659], [4.167, 0.443, 19.72], [1.511, 4.181, 22.144], [2.928, 9.444, 21.661], [2.467, 3.876, 12.894], [5.655, 9.436, 21.869], [8.464, 2.458, 19.646], [9.466, 0.655, 19.343], [2.88, 4.185, 23.617], [9.432, 2.429, 23.261], [0.395, 5.93, 21.861], [9.552, 7.792, 19.771], [8.134, 7.684, 23.634], [6.765, 4.184, 22.16], [0.076, 4.18, 23.678], [9.653, 3.983, 19.299], [2.927, 2.431, 21.66], [2.92, 3.882, 17.511], [2.88, 7.685, 23.612], [3.697, 1.468, 17.463], [8.317, 9.383, 19.556], [8.993, 1.93, 16.42], [9.429, 5.93, 23.26], [0.413, 0.341, 15.997], [8.134, 4.183, 23.634], [8.184, 9.441, 21.678], [0.958, 4.464, 18.0], [0.081, 0.68, 23.681], [4.326, 8.284, 19.245], [6.769, 0.685, 22.163], [7.197, 1.66, 14.36], [5.654, 2.434, 21.87], [6.764, 7.684, 22.161], [2.011, 6.586, 17.236], [9.81, 9.407, 15.793], [5.314, 8.154, 16.46], [1.41, 1.046, 13.118], [1.763, 7.884, 20.07], [5.534, 3.424, 16.498], [3.554, 5.103, 14.976], [2.101, 2.419, 15.239], [3.85, 7.736, 14.391], [9.911, 2.624, 13.845], [3.705, 2.802, 16.226], [8.81, 4.393, 13.833], [1.67, 0.748, 19.909], [3.062, 9.418, 19.702], [6.115, 0.765, 16.553], [2.821, 2.198, 13.455], [0.169, 2.439, 15.751], [6.004, 7.866, 12.574], [7.293, 5.959, 18.139], [9.844, 9.154, 17.657], [8.062, 9.376, 15.333], [9.629, 6.012, 13.691], [3.838, 1.208, 12.04], [7.303, 2.447, 15.941], [6.336, 9.622, 15.852]]}, "structure_after_r2SCAN": {"cell_angstrom": [10.5, 10.5, 29.0], "elements": "O O O Si O Si O Si O O O Si Si O Si O Si O O Si O O O Si Si O O O Si Si O Si O Si O Si O Si O Si O O Si O Si O O O O Si O O O O O O O O O O Si O Si O Si O O O O O Si O Hf Hf O Hf O O O O O O Hf O Hf Hf O Hf O Hf O O O O O Hf Hf Hf O O Hf O Hf O O O O Hf Hf O O O Hf O O O Hf O O Hf O O O Hf O O O O O O Hf O Hf O O O Hf O O Hf O O Hf O Ti O O O O O O O O Ti Ti O Ti O Ti Ti O O O O O O Ti Ti", "tags": "111010011010001111101001000000111001010101100100101101010011110010001110222112122122121111221112111212121121212122121122212221212111212212121221111111111111111111111111", "positions_angstrom": [[3.086, 5.588, 10.046], [2.246, 10.137, 10.282], [4.635, 0.141, 9.848], [3.048, 6.274, 8.549], [5.697, 6.263, 10.183], [3.704, 4.766, 6.084], [3.866, 1.414, 7.594], [3.614, 10.452, 11.073], [0.443, 4.364, 15.991], [5.513, 8.206, 5.469], [7.654, 4.708, 12.452], [8.765, 9.824, 6.402], [5.03, 0.634, 8.411], [2.208, 0.648, 5.645], [0.442, 7.252, 13.574], [3.862, 9.224, 12.094], [5.676, 7.424, 9.07], [6.584, 10.361, 11.749], [8.923, 1.74, 9.73], [8.962, 6.721, 6.593], [1.812, 6.425, 13.514], [8.94, 5.704, 7.872], [10.147, 10.12, 5.557], [4.83, 8.693, 13.298], [7.987, 1.631, 8.388], [7.657, 6.452, 5.622], [0.04, 3.918, 9.03], [5.44, 9.821, 7.519], [5.764, 9.775, 5.912], [8.961, 4.293, 8.669], [2.313, 9.628, 17.892], [6.896, 8.844, 11.402], [0.934, 1.436, 9.035], [3.611, 1.467, 5.994], [2.461, 5.691, 5.481], [3.059, 5.421, 13.417], [8.666, 0.412, 7.591], [10.584, 1.659, 12.633], [1.766, 6.825, 7.728], [1.042, 10.328, 9.21], [6.324, 6.992, 7.666], [7.918, 4.387, 9.918], [4.495, 5.45, 10.891], [6.371, 1.542, 8.461], [6.106, 6.777, 6.061], [9.744, 0.278, 12.386], [8.414, 3.063, 7.739], [5.112, 5.533, 5.658], [0.367, 8.318, 12.346], [1.471, 6.856, 6.118], [6.468, 8.591, 9.842], [10.326, 9.626, 10.028], [4.819, 0.511, 5.317], [5.522, 9.976, 14.144], [8.879, 8.308, 6.998], [5.328, 4.06, 11.036], [3.632, 4.993, 7.704], [3.628, 3.132, 5.671], [0.388, 8.168, 14.941], [0.209, 2.602, 11.327], [9.874, 9.346, 11.568], [8.473, 8.564, 11.539], [1.202, 9.896, 6.064], [1.726, 8.403, 5.584], [6.978, 3.934, 11.176], [1.096, 9.805, 7.668], [4.09, 7.516, 8.747], [7.354, 10.024, 5.585], [7.048, 2.392, 11.557], [4.148, 5.988, 12.369], [10.416, 2.432, 9.761], [10.402, 6.494, 5.851], [4.568, 9.654, 23.081], [9.824, 9.649, 23.093], [5.714, 0.901, 23.515], [6.27, 7.767, 18.197], [2.104, 4.213, 19.741], [0.788, 2.649, 21.697], [5.103, 6.106, 17.633], [6.04, 6.153, 21.696], [5.71, 4.404, 23.51], [1.162, 2.55, 17.647], [4.564, 6.151, 23.081], [8.57, 2.649, 21.51], [5.935, 1.321, 18.395], [1.905, 0.901, 21.979], [7.507, 4.434, 19.87], [1.076, 7.944, 18.278], [5.197, 3.169, 19.14], [8.996, 6.098, 19.426], [0.791, 9.651, 21.698], [8.566, 6.153, 21.51], [4.623, 2.338, 14.21], [10.508, 6.26, 18.037], [7.283, 9.548, 17.855], [1.9, 7.9, 21.975], [6.287, 4.523, 18.108], [3.24, 2.637, 19.241], [7.408, 7.914, 19.887], [3.274, 0.906, 23.454], [0.934, 0.631, 17.973], [0.467, 7.896, 23.508], [3.969, 6.794, 16.081], [5.71, 7.902, 23.512], [8.102, 4.314, 15.205], [7.361, 0.916, 19.847], [8.528, 0.902, 23.472], [6.009, 1.364, 12.849], [4.565, 2.651, 23.083], [7.503, 2.759, 17.939], [3.313, 6.148, 21.492], [4.522, 0.654, 19.592], [1.902, 4.399, 21.976], [3.319, 9.662, 21.494], [2.591, 3.982, 12.806], [6.045, 9.654, 21.702], [8.816, 2.666, 19.474], [9.822, 0.87, 19.182], [3.271, 4.402, 23.45], [9.822, 2.647, 23.093], [0.785, 6.148, 21.693], [9.911, 8.024, 19.622], [8.525, 7.902, 23.467], [7.156, 4.402, 21.992], [0.467, 4.398, 23.511], [9.988, 4.204, 19.163], [3.318, 2.649, 21.492], [3.21, 4.078, 17.386], [3.271, 7.903, 23.444], [3.974, 1.679, 17.348], [8.66, 9.605, 19.38], [9.242, 2.073, 16.285], [9.82, 6.147, 23.092], [0.685, 0.525, 15.839], [8.524, 4.4, 23.466], [8.574, 9.659, 21.511], [1.256, 4.676, 17.875], [0.472, 0.898, 23.514], [4.682, 8.521, 19.057], [7.16, 0.902, 21.996], [7.385, 1.792, 14.224], [6.044, 2.651, 21.703], [7.155, 7.902, 21.993], [2.315, 6.736, 17.147], [10.065, 9.608, 15.652], [5.657, 8.27, 16.289], [1.539, 1.151, 13.072], [2.122, 8.108, 19.899], [5.807, 3.589, 16.359], [3.724, 5.195, 14.902], [2.324, 2.578, 15.154], [3.986, 7.862, 14.374], [10.066, 2.781, 13.754], [3.968, 2.994, 16.093], [8.944, 4.52, 13.69], [2.03, 0.951, 19.733], [3.4, 9.633, 19.528], [6.35, 0.928, 16.426], [2.962, 2.312, 13.382], [0.398, 2.651, 15.658], [6.082, 7.969, 12.528], [7.635, 6.156, 17.957], [10.146, 9.379, 17.512], [8.321, 9.581, 15.174], [9.769, 6.135, 13.594], [3.942, 1.282, 11.98], [7.542, 2.591, 15.795], [6.598, 9.785, 15.724]]}, "run_times": ["melt and quench of 2 cells with the learned potential PET-MAD, 64 runs (168 atoms): 2,288 to 5,323 s each on 4 vCPUs (AMD EPYC, Intel Xeon).", "r²SCAN relaxation, 128 runs (168 atoms): 71 to 881 s each on 16 vCPUs (AMD EPYC, Intel Xeon).", "HSE06 single point, 4 runs (168 atoms): 429 to 846 s each on 16 vCPUs (AMD EPYC, Intel Xeon)."]}